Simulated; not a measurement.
{"formula": "Sr3Ni7B2", "space_group": "R-3m", "property": "orbital make-up of the electronic states", "method": {"name": "r²SCAN, with Löwdin's projections of the states", "program": "our DFT code", "known_error": "In our tests on 61 crystals, our DFT code and VASP agreed within 0.05 eV on a centre and 1 point on a share nine times in ten, but another choice of orbitals often changes a share by 10 to 60% of itself, and typically moves a centre by 0.1 eV, or by 0.3 for an early metal's d and 0.7 for a metal's p."}, "notes": ["Our DFT code projects the states on free atoms' orbitals, made orthogonal by Löwdin's method, and our own script averages over energy, so counts and shares are approximate.", "A shell's centre is the mean energy of the middle 80% of its filled states, over all its element's atoms, and its marks are the means around their 10% and 90% points. Its count includes its share of the bonds, so a formally empty shell has one too.", "Energies are from the Fermi level, and states are counted down to −12 eV, or −17 for B 2p. A shell may have gaps between its marks, so its centre is a mean and needn't be a level. Weight in a distant band can pull a mark far out, and the centre too.", "Densities of states are of both spins, and are converged to about 5%, except beside narrow peaks and in dips. Those at the Fermi level are averaged over about 0.1 eV, so beside a steep edge they take in its tail.", "The rest of the states lies in shells that aren't named, such as most elements' outer s, or in no orbital, as between the atoms. Most metals' empty p shells aren't projected on, so their neighbours' counts and shares take in part of that weight.", "The empty d shell of Sr is projected on for the shares, and not for the counts.", "The d shell of Sr is wide enough to take in part of the neighbours' states, so its weight at the Fermi level can be too high."], "structure": {"cell": {"a": 5.268, "c": 21.588}, "sites": [["Sr", "3a", 0, 0, 0], ["Sr", "6c", 0, 0, 0.1458], ["Ni", "3b", 0, 0, 0.5], ["Ni", "18h", 0.1596, 0.8404, 0.3954], ["B", "6c", 0, 0, 0.3288]], "relaxed_in": "r²SCAN", "starting_structure": "a calculated one, made by putting other elements into a structure from the Materials Project or the Crystallography Open Database and relaxing it with the learned potential PET-OMat"}, "values": {"filled_shells": {"Ni 3d": {"electrons_per_atom": 8.9, "centre_eV": -1.92, "lower_mark_eV": -3.5, "upper_mark_eV": -0.9}, "B 2p": {"electrons_per_atom": 2.8, "centre_eV": -4.11, "lower_mark_eV": -5.7, "upper_mark_eV": -1.3}}, "states_at_the_fermi_level_per_eV_per_atom": 0.22, "mean_states_per_eV_per_atom_in_ranges_from_the_fermi_level": {"−1.5 to 0 eV": 1.36, "−0.3 to 0 eV": 0.26, "0 to 0.3 eV": 0.39, "0 to 1.5 eV": 0.46}, "shares_at_the_fermi_level_percent": {"Ni 3d": 51, "Sr 4d": 19, "B 2p": 15, "the rest": 15}, "states_at_the_fermi_level_per_eV_per_atom_of_its_element": {"Sr 4d": 0.17, "Ni 3d": 0.19, "B 2p": 0.2}}, "ground_state": {"method": "r²SCAN", "program": "our DFT code", "energy_above_hull_meV_per_atom": 51, "magnetic_order": "none"}, "notes_on_the_results": {"notes": ["Within 1.5 eV of the Fermi level the density of states, per eV and atom and averaged over about 0.1 eV, is highest (2.88) at −1.45 eV. It stays above half of that from −2.68 to −0.88 eV, which reaches beyond those 1.5 eV. Within 1.5 eV of the Fermi level it is lowest (0.20) at −0.05 eV."]}, "run_times": {"this_property": ["Our DFT code, r²SCAN single point with density of states, 2 runs (12 atoms, 8×8×8 k-mesh, 15×15×15 k-mesh for the density of states): 40 s each on 16 vCPUs (AMD EPYC).", "Of these, the runs added for the analysis of the shells (methods run: r²SCAN) used 11 vCPU-minutes.", "Of these, the runs added for the analysis of the Fermi level (methods run: r²SCAN) used 11 vCPU-minutes.", "A calculation may also rest on runs that weren't added for it."]}}